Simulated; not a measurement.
{"formula": "Ge", "space_group": "Fd-3m", "property": "sound speeds, the Debye temperature, and rough estimates of the thermal conductivity", "method": {"name": "Christoffel's equation for sound, starting from the crystal as relaxed in vdW-DF3-opt2", "program": "VASP 6.6.1", "run_in": "vdW-DF3-opt2", "by_quantity": ["Debye temperature, longitudinal speed of sound, transverse speed of sound: vdW-DF3-opt2, from the elastic constants"], "in_general": "The elastic constants, from strained cells in the ground state's own method, give the speeds and the Debye temperature. Cahill's model gives the conductivity of a glass, and Slack's formula a rough one for the crystal, with no scattering calculated and the anharmonicity guessed from Poisson's ratio. In our test on 51 measured crystals, with r²SCAN's elastic constants, Slack's was typically off by a factor of 2.6, either way. The ground state's own program gives the stresses. Our own scripts fit the elastic constants to them, and apply the published formulas."}, "structure": {"origin_choice": 2, "cell": {"a": 5.718}, "sites": [["Ge", "8a", 0.125, 0.125, 0.125]], "relaxed_in": "vdW-DF3-opt2", "starting_structure": "a measured one from the Crystallography Open Database"}, "values": {"longitudinal_sound_speed_of_a_polycrystal_in_km/s": 4.9, "shear_sound_speed_of_a_polycrystal_in_km/s": 3.0, "Debye_mean_of_the_sound_speeds_in_km/s": 3.29, "highest_sound_speed_in_any_direction_in_km/s": 5.18, "lowest_sound_speed_in_any_direction_in_km/s": 2.56, "acoustic_impedance_of_a_polycrystal_in_MRayl": 25.3, "Debye_temperature_from_the_elastic_constants_in_K": 343, "least_lattice_thermal_conductivity_at_300_K_by_Cahill's_model_in_W/(m_K)": 0.69, "lattice_thermal_conductivity_at_300_K_by_Slack's_formula_in_W/(m_K)": null}, "notes_on_the_results": {"notes": ["Sound, from the elastic constants by VASP's vdW-DF3-opt2: in a polycrystal 4.90 km/s lengthwise and 3.00 in shear, from a bulk modulus of 62.1 GPa, a shear modulus of 46.4 GPa and a density of 5.16 g/cm³. Its acoustic impedance is 25.3 MRayl.", "The three waves' speeds in km/s are 4.56, 3.33 and 3.33 along a. Over all directions they range from 2.56 to 5.18.", "Debye temperature: 343 K, from a mean speed of 3.29 km/s, which is over the single crystal's directions and weights the slowest waves most.", "Cahill's model gives 0.69 W/(m K) at 300 K for the conductivity that its lattice would have as a glass, which is roughly the least that it could have.", "In vdW-DF3-opt2 it is a metal, whose electrons carry and scatter heat, so Slack's estimate is left out."]}, "run_times": {"this_calculation": ["The learned potential PET-OMat, finite-difference Hessian to precondition DFT's relaxation, 2 runs (2 atoms): 7 to 8 s each on 4 vCPUs (AMD EPYC).", "VASP, vdW-DF3-opt2 relaxation in a fixed cell for the elastic constants, 2 runs (2 atoms, 20×20×20 k-mesh, 3 steps): 3.1 to 3.5 min each on 16 vCPUs (AMD EPYC).", "Together these used 1.8 vCPU-hours."]}}